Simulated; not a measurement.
{"film": "NiAl", "face": "NiAl(110)", "precursor": "Ni(tmeda)Cl2", "co_reactants": ["AlH3(N(CH3)3)"], "abbreviations": {"tmeda": "tetramethylethylenediamine, C6H16N2"}, "about": "A calculated cycle of thermal atomic layer deposition (ALD), in growth on one face of the film itself, so it says nothing of nucleation on another material. Its values are calculated, and use a measurement only where they say so. The precursor and the process may never have been tried, and volatility wasn't calculated. * marks an adsorbed species, (g) a gas and (s) a solid. Formulas show which atoms are joined, and no multiple bonds.", "caveat": "In rev-vdW-DF2's tests of this slab with Cl, CO and an adatom, a finer k-mesh than the energies' moved an energy of adsorption by up to 0.02 eV (1.2%), a wider cell (where the site was the same) by 0.01 eV (1.1%), and more held layers by 0.04 eV (2.9%), where the percentages are of those energies' mean size.", "series": ["Thermal ALD on NiAl(110) with AlH3(N(CH3)3), in which the metal's precursor changes", "Thermal ALD on NiAl(110) from Ni(tmeda)Cl2, in which the co-reactant changes", "Thermal ALD from Ni(tmeda)Cl2 and AlH3(N(CH3)3), in which the film or its face changes"], "conditions": "Ni(tmeda)Cl2 at 10 Pa for 2 s, then AlH3(N(CH3)3) at 100 Pa for 10 s, each followed by 5 s in vacuum.", "method": {"slab": "The slab was cut from the crystal at rev-vdW-DF2's lattice (a = 2.881 Å), and is 6.2 Å thick, with its lowest 50% of atoms held and Al and Ni outermost. In rev-vdW-DF2 it had the lowest surface energy of 8 endings of 5 low-index faces that aren't polar, each in its smallest cell, at chemical potentials midway between those of the film's equilibria with its two neighbouring solids.", "dft": "Plane-wave PAW DFT in our DFT code. Each adsorbed fragment and each step was calculated alone on a slab about 11 to 14 Å wide. Learned potentials proposed poses and paths, and rev-vdW-DF2 gave the structures and the adsorbates' harmonic vibrations. r²SCAN+rVV10, optB88-vdW and RPBE are single points on those. optB88-vdW is close kin to rev-vdW-DF2, so their agreement shows little. RPBE has no dispersion, and can leave a molecule unbound on those structures, which acts as a false barrier to its landing, so its kinetics means little for bulky precursors.", "network": "The steps were listed by rule: the loss of each ligand, the scissions of small fragments, chosen transfers of H and of ligands, and the ways to volatile products. A step outside that list may be faster. A metal complex or silane that any of our cycles doses is taken only in the pose in which it lands, even where a step makes it on the face. Some have a form that is lower by 0.2 to about 2 eV, so such a step can be far too slow. A larger ligand breaks down only by the one or two routes that a rough search with the learned potential PET-MAD found easiest, and takes H in one order. That choice matters: for one Ru precursor, adding other cycles' carbon fragments cut the growth 7 to 600 times, and the precursor's own deposition thousands of times. The co-reactant by itself runs on all this cycle's steps, which depend on the precursor's ligands, so its own deposit, and whether growth counts as self-limited, can differ greatly between cycles on one face.", "rates": "Harmonic transition-state theory, on the adsorbates' own modes less a saddle's lowest, with those under 50 cm⁻¹ raised to that, and ideal gases with their full entropy. There's no tunnelling, and equivalent paths count once. Diffusion and a molecule's landing in its adsorbed state are assumed to have no barrier. An atom joins or leaves a solid, with no barrier, as a bare adatom. On a flat face a lone one usually lies well above the solid, so the last ligand may leave more easily at a real step or island. A metal atom can also do so with one of the face's O, as at a kink, and in a further run with one halogen. Either can give etching, which may or may not be real. Where DFT's layers of a compound film's own elements, or of Al or Zn, gather into islands, atoms also pass straight between those and the solids, which can speed etching as well as growth, though a step's values are a lone adatom's. Other atoms first have to leave theirs.", "simulation": "Our own mean-field rate equations, with 15 sites a nm² and nothing fitted to measurements, ran from the clean face for up to 100 cycles. Residues can go on building up for thousands, so even a growth that isn't marked as still changing may later fall, or stop. By-products never return, one with a metal, Si or B but no C or H leaves no faster than its vapour pressure in that functional allows (where it isn't also a reactant, and the calculated solids and 100 Pa of O2 can make it up; RPBE's is often many powers of ten above the others', and can give false etching), and the face keeps its structure. In a cycle, residues stay on top and block the face, and a solid that their chemical potentials favour is only noted. The precursor was also run by itself, on the steps that all its cycles on this face share, and once more with its metal's carbides, nitrides, oxides and phosphides free to grow and one atomic layer of the film within reach. Any carbon of its own can also become graphite, with no barrier, in a third such run, and in no other. In those three its own O, and its N except on a nitride, are crowded as its other fragments are. No other solid has a surface of its own, so the model can miss the growth of an oxide that ends a real window. The cycles ended sooner only where they repeated exactly, or were very slow to integrate. Any others are marked as still changing if their deposit varied by over 5% plus 0.005 atoms a nm² in the last 30, unless they swing. A swing's mean can depend on the time steps. The metal and each calculated compound of the film's two elements can grow, with no barrier to nucleation or to mixing, though a bare metal atom reaches a compound only through its pure solid, and one atomic layer of the earlier film can react in each cycle, or in the whole of a reactant's run by itself. Many windows rest on that depth. Bare foreign adatoms that are under 1e-20 a site name no solid, unless the face also holds islands of them, or bare carbon chains.", "crowding": "A fragment's binding weakens as in DFT's layers of it, or of one with the same two or more atoms other than H, and steeply beyond the densest, which a small cell can make too sharp for a large ligand. Any other, and NH3, is raised by the layer's spreading pressure times its van der Waals footprint, and if it's volatile by at most its binding. Any attraction in DFT's layers is left out, unless single atoms gather into islands. A gas with a calculated vapour pressure counts as volatile above 1e-4 Pa, a sharp switch that can itself start or stop the growth. Only this cycle's own layers lend their curves, so another cycle on this face may crowd the same fragment differently. A molecule that may lie on top of the layer takes almost no room, so one that evaporates slowly can pile up past a layer. A metal complex's saddle is raised as its reactants are, and any other by the mean of its two sides. There are no hydrogen bonds between unlike species, so NH3 and H2O are hindered too much. In 5678 of our rev-vdW-DF2 calculations of a fragment or a saddle in a layer of another, made after this rule was chosen, the mean rise was 0.52 eV, and 0.80 eV by this rule, whose mean error was 0.50 eV (77% of the rises' mean size). 40% of those layers were of O, CO, Cl or F, and 75% on pure metals. A full layer can jam, since a step's products need their whole size in it, which can give a false lack of growth. Growth can be very sensitive to those sizes: making one residue 7% smaller cut one cycle's a hundredfold, and giving fragments that differ only in H their own sizes, in place of one, moved some onsets by over 200 K, in several functionals alike. The model also assumes that H crowds only H, that bare metal atoms crowd only each other, that a co-reactant's own O, N, halogen, Si, B, Al or Zn species crowd only each other (but for O beside a halide or oxide precursor), and that all the rest crowd each other. In DFT's layers those groups do crowd each other. The assumption stands in for a real layer's defects and for reactions on top of it, so the groups' amounts can add up to more than a real face holds. One further run has a single group. Where a layer was calculated in two cells, and its lone fragment binds more strongly in the wider one than in the narrower, that gain is left out, as is any smaller repulsion. Once off its Al, the alane's amine is crowded with the precursor's residues, on its own layer's curve, but is raised by at most its binding."}, "checks_against_measurements": ["This model missed our pass mark against published processes (70% of each outcome right, and temperatures within 50 K, better than guessing their median and 75% in order). So did an earlier version, whose cases guided its changes. It ran at its own doses, on flat faces, and is fitted to no case, but wasn't built blind to any. Growth counted, self-limited or not, at any temperature that the paper tried, unless one foreign solid stayed favoured. The figures are rev-vdW-DF2's. Its new cases are too few for a pass. Of 6 processes that grew the metal, it grew it in 3, but all of those are just old cases with one more dose. In 6 that grew an oxide or a nitride, it grew no metal, but nothing else either. For 7 precursors, its temperatures of decomposition were a mean 219 K from the published ones (42% of the absolute temperature; +162 K with its sign), or 120 K (23%; +40 K) if their carbon can become graphite, against 85 K for guessing their median. Many of the published ones are only upper bounds, and one is disputed. On the old cases, which are no test of the changes, it grew the metal in 19 of the 24 that did (RPBE in 4, and rev-vdW-DF2 in 2 if every adsorbate crowds every other), and wrongly in 3 of the 11 that didn't. It was off by 78 K (16%; +58 K) in 18 lowest reported temperatures of growth, against 47 K for guessing, and by 267 K (50%; +255 K) in 8 of decomposition, or 126 K (24%; +37 K) with graphite, against 86 K. Temperatures outside 50 to 650 °C count as those ends, and without graphite 9 of the 15 precursors didn't decompose below 650 °C. Most of the processes that grew the metal burn the ligands of Ru, Rh or Ir, and none confirms the model's growth from a chloride, or of a silicide or an aluminide.", "Against the tabulated enthalpies of 26 whole reactions of 12 precursors (halides, carbonyls and RuO₄), for each molecule of precursor, the mean absolute error was 1.57 eV (47% of the mean size) in rev-vdW-DF2, 1.59 (47%) in r²SCAN+rVV10, 1.94 (57%) in optB88-vdW and 1.76 (52%) in RPBE. Every one was too far uphill in every method, so the methods' spread doesn't show this error. VASP repeated three of them in all but RPBE, and was a further 0.05 to 0.36 eV uphill (2% to 13% of the error). In rev-vdW-DF2, 93 differences between them of over 0.3 eV (5.1 on average) were 15% off, and 95% had the right sign. So rev-vdW-DF2 missed our pass mark (0.5 eV and 15%). For 3 that burn two precursors' ligands, the mean absolute error was 5.53 eV (8.9% of the mean size) in rev-vdW-DF2, 4.46 (7.1%) in r²SCAN+rVV10, 5.67 (9.1%) in optB88-vdW and 4.88 (7.8%) in RPBE. So rev-vdW-DF2 missed our pass mark (the same).", "Against 15 barriers of small molecules on Ru, Rh, Ir and NiAl, derived from measurements (three are those of functionals that match molecular beams, one of them RPBE), the mean absolute error was 0.41 eV (46% of the mean size) in rev-vdW-DF2, 0.50 (55%) in r²SCAN+rVV10, 0.35 (39%) in optB88-vdW and 0.16 (18%) in RPBE. On average rev-vdW-DF2 put the 7 from the gas 0.56 eV (77%) too low, the 5 splittings on the surface 0.29 eV (31%) too low and the 3 recombinations 0.28 eV (22%) too high. In rev-vdW-DF2, 29 differences between them of over 0.2 eV (0.87 on average) were 58% off, and 86% had the right sign. So rev-vdW-DF2 missed our pass mark (0.2 eV and 25%, with differences under 50% off and 85% right in sign). RPBE met it. Trends between faces are barely tested. No measured case had a halogen, a precursor or a large ligand, or was on Mo or a silicide.", "Against 9 binding energies of H, O and small molecules on Ru, Rh and Ir, derived from measurements, the mean absolute error was 0.33 eV (29% of the mean size) in rev-vdW-DF2, 0.49 (43%) in r²SCAN+rVV10, 0.33 (29%) in optB88-vdW and 0.29 (25%) in RPBE. In rev-vdW-DF2, all of them were too strong. RPBE's error is mostly that of NH₃ and two alkanes, which it binds too weakly or not at all. In rev-vdW-DF2, 7 differences between them of over 0.2 eV (0.61 on average) were 25% off, and 100% had the right sign. So rev-vdW-DF2 missed our pass mark (0.2 eV and 25%, with differences under 50% off and 85% right in sign). Trends between faces are barely tested. No measured case had a halogen, a precursor or a large ligand, or was on Mo or a compound."], "this_network": {"fragments": 106, "steps": {"with a saddle": 146, "with no saddle on their lowest proposed path": 4, "with an estimated top": 5, "dropped, since a fragment of theirs falls apart by itself": 1, "left out for want of a value": 1}, "layers": 17, "left_out": ["Ni(tmeda)Cl2* + H* → Ni(tmeda)Cl* + HCl*"]}, "how_steps_are_given": "Each functional's list is the reaction energy and the barrier (electronic, in eV), and log10 of the rate constant per second at 200, 300 and 400 °C. All are for the bare face, and count from reactants that lie apart, so crowding changes them. A rate is the constant times each reactant's coverage, and a landing's is for one site at its dose's pressure. The bonds and the prefactor are rev-vdW-DF2's, and the prefactor goes with the electronic barrier at 300 °C. The lists of fastest steps rank only scissions, chosen transfers and desorption, and not additions or most other reverse steps, which may be faster.", "cycle": {"simulation": "rev-vdW-DF2's at 75 °C", "outcome": "the cycles deposit an excess of the co-reactant's metal, off the film's composition, with solid AlN favoured; the co-reactant by itself, from the clean face, goes on depositing its own metal", "its mean cycle's balance for each Ni atom, to two figures, without traces but with side reactions, which an endless supply of gas can make huge": "Ni(tmeda)Cl2(g) + 7800 AlH3(N(CH3)3)(g) → 0.98 NiAl3(s) + 7800 Al(s) + 0.64 AlCl3(g) + tmeda(g) + 7800 N(CH3)3(g) + 12000 H2(g)", "route": "One closed route along that cycle's net flows, for one unit of NiAl3. Others run beside it, so its net reaction needn't be the balance.", "net": {"reaction": "Ni(tmeda)Cl2(g) + 11/3 AlH3(N(CH3)3)(g) → NiAl3(s) + 2/3 AlCl3(g) + tmeda(g) + 11/3 N(CH3)3(g) + 11/2 H2(g)", "electronic energy, and free energy at 200, 300 and 400 °C with each gas at 1 bar, in eV": {"rev-vdW-DF2": [-2.95, -7.0, -7.77, -8.55], "r²SCAN+rVV10": [-2.18, -6.22, -6.99, -7.77], "optB88-vdW": [-2.25, -6.3, -7.07, -7.85], "RPBE": [-3.95, -7.99, -8.77, -9.54]}, "agreement": "The functionals agree on the sign at 300 °C, where they differ by up to 1.78 eV, or 23% of its mean size.", "by_other_methods": {"about": "Enthalpy at 298 K, partly from measurement. The gases and the solid's free atoms are in each method, in Gaussians, with rev-vdW-DF2's vibrations. The atoms condense by their elements' measured enthalpies of sublimation (CRC Handbook, 2000), and a compound forms from its elements in rev-vdW-DF2. It has no spin–orbit coupling, whose lowering of a heavy atom would put deposition further downhill. No rate or simulation uses it. Against the tabulated enthalpies of 12 reductions of gaseous halides and oxides by H₂, the mean absolute error was 0.46 eV (20% of the mean size) in ωB97M-V, 0.55 (23%) in ωB97M(2) and 0.35 (15%) in CCSD(T). So ωB97M-V missed our pass mark (0.5 eV and 15%). On the 26 reactions by which the slabs' methods were checked, the mean absolute error was 0.72 eV (21% of the mean size) in ωB97M-V, 0.85 (25%) in ωB97M(2) and 0.32 (9.4%) in CCSD(T). On the 3 that burn ligands, the mean absolute error was 1.68 eV (2.7% of the mean size) in ωB97M-V, 1.68 (2.7%) in ωB97M(2) and 0.32 (2.1%) in CCSD(T) (on the 1 that gave a value). No scored case had Rh or Ir. The double hybrid ωB97M(2) can break down on Ni and Co complexes: it gives 4.0 eV for Ni(CO)4 → Ni + 4 CO, over twice CCSD(T)'s 1.9. No scored case had Co.", "enthalpy_at_25_°C_eV": {"CCSD(T)": -1.85, "ωB97M-V": -1.96, "ωB97M(2)": -1.65}}}, "doses": [{"dose": "Ni(tmeda)Cl2", "sum": "2/3 Al(s) + Ni(tmeda)Cl2(g) → Ni(tmeda)* + 2/3 AlCl3(g)", "steps": [{"step": "Ni(tmeda)Cl2(g) → Ni(tmeda)Cl2*", "rev-vdW-DF2": [-1.61, 0.0, 3.7, 3.7, 3.6], "r²SCAN+rVV10": [-1.44, 0.0, 3.7, 3.7, 3.6], "optB88-vdW": [-1.77, 0.0, 3.7, 3.7, 3.6], "RPBE": [-0.08, 0.0, 0.3, 0.3, 0.4]}, {"step": "Ni(tmeda)Cl2* → Ni(tmeda)Cl* + Cl*", "note": "In DFT further bonds parted beyond its top.", "rev-vdW-DF2": [-0.97, 10.5, 10.9, 11.2], "r²SCAN+rVV10": [-0.7, 0.26, 10.1, 10.6, 10.9], "optB88-vdW": [-0.89, 0.25, 10.2, 10.7, 11.0], "RPBE": [-0.56, 0.37, 8.9, 9.6, 10.1], "bonds_at_the_saddle": "Ni–Cl 2.87 Å", "log10_prefactor": 12.9}, {"step": "Ni(tmeda)Cl* → Ni(tmeda)* + Cl*", "note": "Its lowest proposed path had no saddle. Any further barrier is the height of a pose on that path over the lowest one.", "rev-vdW-DF2": [0.12, 0.16, 11.1, 11.4, 11.6], "r²SCAN+rVV10": [0.08, 0.16, 11.0, 11.3, 11.5], "optB88-vdW": [0.15, 0.17, 11.0, 11.3, 11.5], "RPBE": [0.0, 0.13, 11.4, 11.7, 11.8], "log10_prefactor": 12.8}, {"step": "Al(s) → Al*", "times": "2/3", "reaction_energy_eV": {"rev-vdW-DF2": 0.18, "r²SCAN+rVV10": 0.28, "optB88-vdW": 0.12, "RPBE": 0.33}}, {"step": "Al* + Cl* → AlCl*", "times": "2/3", "rev-vdW-DF2": [-1.08, 0.04, 12.1, 12.1, 12.2], "r²SCAN+rVV10": [-1.2, 0.09, 11.5, 11.6, 11.8], "optB88-vdW": [-1.1, 0.03, 12.1, 12.2, 12.2], "RPBE": [-1.43, 0.04, 12.0, 12.1, 12.1], "bonds_at_the_saddle": "Al–Cl 3.38 Å", "log10_prefactor": 12.4}, {"step": "AlCl* + Cl* → AlCl2*", "times": "2/3", "rev-vdW-DF2": [-0.41, 0.04, 12.1, 12.2, 12.2], "r²SCAN+rVV10": [-0.33, 0.1, 11.5, 11.7, 11.8], "optB88-vdW": [-0.46, 0.02, 12.3, 12.3, 12.4], "RPBE": [-0.5, 0.04, 12.2, 12.2, 12.3], "bonds_at_the_saddle": "Al–Cl 3.14 Å", "log10_prefactor": 12.5}, {"step": "AlCl2* + Cl* → AlCl3*", "times": "2/3", "rev-vdW-DF2": [-0.25, 0.1, 11.3, 11.5, 11.6], "r²SCAN+rVV10": [-0.15, 0.16, 10.6, 10.9, 11.1], "optB88-vdW": [-0.33, 0.07, 11.6, 11.7, 11.8], "RPBE": [-0.35, 0.12, 11.1, 11.3, 11.5], "bonds_at_the_saddle": "Al–Cl 2.91 Å", "log10_prefactor": 12.4}, {"step": "AlCl3* → AlCl3(g)", "times": "2/3", "rev-vdW-DF2": [1.69, 1.69, -0.9, 2.0, 4.1], "r²SCAN+rVV10": [1.83, 1.83, -2.4, 0.8, 3.0], "optB88-vdW": [1.73, 1.73, -1.4, 1.6, 3.7], "RPBE": [0.78, 0.78, 8.7, 10.0, 10.8], "log10_prefactor": 16.9}]}, {"dose": "AlH3(N(CH3)3)", "sum": "Ni(tmeda)* + 11/3 AlH3(N(CH3)3)(g) → NiAl3(s) + 2/3 Al(s) + tmeda(g) + 11/3 N(CH3)3(g) + 11/2 H2(g)", "steps": [{"step": "Ni(tmeda)* → Ni* + tmeda*", "note": "Its top is the highest of several saddles.", "rev-vdW-DF2": [0.54, 0.96, 3.0, 4.7, 5.9], "r²SCAN+rVV10": [0.74, 1.11, 1.4, 3.4, 4.8], "optB88-vdW": [0.51, 0.92, 3.4, 5.1, 6.2], "RPBE": [0.83, 1.12, 1.3, 3.3, 4.7], "bonds_at_the_saddle": "Ni–N 2.78 Å", "log10_prefactor": 13.2}, {"step": "tmeda* → tmeda(g)", "rev-vdW-DF2": [1.45, 1.45, 4.5, 7.0, 8.7], "r²SCAN+rVV10": [1.57, 1.57, 3.3, 5.9, 7.8], "optB88-vdW": [1.57, 1.57, 3.2, 5.9, 7.7], "RPBE": [-0.15, 0.0, 13.0, 13.1, 13.1], "log10_prefactor": 19.7}, {"step": "AlH3(N(CH3)3)(g) → AlH3(N(CH3)3)*", "times": "11/3", "rev-vdW-DF2": [-1.94, 0.0, 4.9, 4.9, 4.9], "r²SCAN+rVV10": [-2.34, 0.0, 4.9, 4.9, 4.9], "optB88-vdW": [-1.83, 0.0, 4.9, 4.9, 4.9], "RPBE": [-1.05, 0.0, 4.9, 4.9, 4.9]}, {"step": "AlH3(N(CH3)3)* → AlH2(N(CH3)3)* + H*", "times": "11/3", "rev-vdW-DF2": [-0.12, 0.1, 12.4, 12.6, 12.7], "r²SCAN+rVV10": [-0.17, 0.09, 12.5, 12.7, 12.8], "optB88-vdW": [-0.08, 0.12, 12.2, 12.4, 12.5], "RPBE": [-0.11, 0.1, 12.4, 12.5, 12.6], "bonds_at_the_saddle": "Al–H 2.33 Å", "log10_prefactor": 13.4}, {"step": "AlH2(N(CH3)3)* → AlH(N(CH3)3)* + H*", "times": "11/3", "rev-vdW-DF2": [-0.03, 0.16, 11.9, 12.1, 12.3], "r²SCAN+rVV10": [-0.09, 0.15, 12.0, 12.3, 12.4], "optB88-vdW": [0.01, 0.19, 11.6, 11.9, 12.1], "RPBE": [-0.03, 0.16, 11.9, 12.2, 12.3], "bonds_at_the_saddle": "Al–H 2.59 Å", "log10_prefactor": 13.5}, {"step": "AlH(N(CH3)3)* → AlH* + N(CH3)3*", "times": "11/3", "rev-vdW-DF2": [0.06, 0.64, 7.0, 8.1, 8.9], "r²SCAN+rVV10": [0.11, 0.76, 5.7, 7.1, 8.0], "optB88-vdW": [0.04, 0.61, 7.3, 8.4, 9.1], "RPBE": [0.22, 0.49, 8.6, 9.4, 10.0], "bonds_at_the_saddle": "Al–N 3.53 Å", "log10_prefactor": 13.7}, {"step": "N(CH3)3* → N(CH3)3(g)", "times": "11/3", "rev-vdW-DF2": [1.01, 1.01, 7.0, 8.6, 9.8], "r²SCAN+rVV10": [1.1, 1.1, 6.0, 7.8, 9.0], "optB88-vdW": [1.09, 1.09, 6.1, 7.9, 9.1], "RPBE": [0.15, 0.15, 13.0, 13.1, 13.1], "log10_prefactor": 17.5}, {"step": "AlH* → Al* + H*", "times": "11/3", "rev-vdW-DF2": [0.31, 0.59, 7.1, 8.2, 8.9], "r²SCAN+rVV10": [0.34, 0.68, 6.2, 7.4, 8.2], "optB88-vdW": [0.37, 0.63, 6.7, 7.8, 8.6], "RPBE": [0.43, 0.7, 5.9, 7.2, 8.1], "bonds_at_the_saddle": "Al–H 2.43 Å", "log10_prefactor": 13.3}, {"step": "2 H* → H2*", "times": "11/2", "note": "Its top is the highest of several saddles.", "rev-vdW-DF2": [0.57, 0.78, 5.4, 6.9, 7.9], "r²SCAN+rVV10": [0.86, 0.87, 4.4, 6.1, 7.3], "optB88-vdW": [0.44, 0.78, 5.5, 7.0, 8.0], "RPBE": [0.36, 0.74, 5.8, 7.3, 8.3], "bonds_at_the_saddle": "H–H 1.26 Å", "log10_prefactor": 13.8}, {"step": "H2* → H2(g)", "times": "11/2", "rev-vdW-DF2": [0.04, 0.04, 11.8, 11.7, 11.6], "r²SCAN+rVV10": [0.04, 0.04, 11.8, 11.7, 11.6], "optB88-vdW": [0.05, 0.05, 11.6, 11.6, 11.5], "RPBE": [-0.01, 0.0, 12.3, 12.1, 11.9], "log10_prefactor": 12.0}, {"step": "Ni* → Ni(s)", "reaction_energy_eV": {"rev-vdW-DF2": -0.96, "r²SCAN+rVV10": -1.2, "optB88-vdW": -0.92, "RPBE": -0.87}}, {"step": "1/3 Ni(s) + Al* → 1/3 NiAl3(s)", "times": "3", "reaction_energy_eV": {"rev-vdW-DF2": -0.74, "optB88-vdW": -0.7, "RPBE": -0.86}}, {"step": "Al* → Al(s)", "times": "2/3", "reaction_energy_eV": {"rev-vdW-DF2": -0.18, "r²SCAN+rVV10": -0.28, "optB88-vdW": -0.12, "RPBE": -0.33}}]}]}, "competing_reactions": {"fastest_steps_of_each_reactant_and_ligand": {"Ni(tmeda)Cl2*": [{"step": "Ni(tmeda)Cl2* + AlH3* → Ni(tmeda)Cl* + AlH3Cl*", "note": "In DFT further bonds parted beyond its top.", "rev-vdW-DF2": [-1.54, 0.03, 12.7, 12.8, 12.8], "r²SCAN+rVV10": [-1.33, 0.0, 13.0, 13.1, 13.1], "optB88-vdW": [-1.43, 0.1, 11.9, 12.1, 12.2], "RPBE": [-1.35, 10.6, 11.0, 11.3], "bonds_at_the_saddle": "Ni–Cl 2.35 Å, Cl–Al 3.35 Å", "log10_prefactor": 13.0}, {"step": "Ni(tmeda)Cl2* + Al* → Ni(tmeda)Cl* + AlCl*", "rev-vdW-DF2": [-2.05, 0.13, 11.3, 11.5, 11.7], "r²SCAN+rVV10": [-1.9, 0.27, 9.8, 10.3, 10.7], "optB88-vdW": [-1.98, 0.1, 11.5, 11.7, 11.9], "RPBE": [-1.99, 0.02, 12.5, 12.5, 12.5], "bonds_at_the_saddle": "Ni–Cl 2.33 Å, Cl–Al 2.71 Å", "log10_prefactor": 12.7}, {"step": "Ni(tmeda)Cl2* → Ni(tmeda)Cl* + Cl*", "values": "as above"}, {"step": "Ni(tmeda)Cl2* → Ni(tmeda)Cl2(g)", "rev-vdW-DF2": [1.61, 1.61, 0.1, 2.9, 4.9], "r²SCAN+rVV10": [1.44, 1.44, 1.9, 4.4, 6.2], "optB88-vdW": [1.77, 1.77, -1.5, 1.6, 3.8], "RPBE": [0.08, 0.08, 13.0, 13.1, 13.1], "log10_prefactor": 17.1}], "AlH3(N(CH3)3)*": [{"step": "AlH3(N(CH3)3)* → AlH2(N(CH3)3)* + H*", "values": "as above"}, {"step": "AlH3(N(CH3)3)* → AlH3* + N(CH3)3*", "note": "Its top isn't a converged saddle, but is held where a learned potential's was.", "rev-vdW-DF2": [0.21, 6.3, 7.8, 8.8], "r²SCAN+rVV10": [0.3, 0.92, 5.3, 7.0, 8.1], "optB88-vdW": [0.16, 6.3, 7.8, 8.8], "RPBE": [0.38, 0.64, 8.3, 9.4, 10.2], "log10_prefactor": 15.0}, {"step": "AlH3(N(CH3)3)* → AlH3(N(CH3)3)(g)", "rev-vdW-DF2": [1.94, 1.94, -2.9, 0.6, 3.0], "r²SCAN+rVV10": [2.34, 2.34, -7.1, -2.9, 0.0], "optB88-vdW": [1.83, 1.83, -1.7, 1.6, 3.8], "RPBE": [1.05, 1.05, 6.6, 8.4, 9.6], "log10_prefactor": 17.7}], "tmeda*": [{"step": "tmeda* → tmeda(g)", "values": "as above"}, {"step": "tmeda* → CH3N(CH3)CH2CHN(CH3)CH3* + H*", "rev-vdW-DF2": [0.24, 1.18, 2.1, 4.1, 5.5], "r²SCAN+rVV10": [0.08, 1.14, 2.6, 4.5, 5.8], "optB88-vdW": [0.34, 1.29, 0.9, 3.1, 4.6], "RPBE": [0.49, 1.33, 0.5, 2.7, 4.3], "bonds_at_the_saddle": "C–H 1.50 Å", "log10_prefactor": 14.4}, {"step": "tmeda* → CH3N(CH2)CH2CH2N(CH3)CH3* + H*", "rev-vdW-DF2": [0.41, 1.27, 0.7, 2.9, 4.4], "r²SCAN+rVV10": [0.26, 1.21, 1.4, 3.4, 4.8], "optB88-vdW": [0.51, 1.39, -0.5, 1.8, 3.5], "RPBE": [0.63, 1.46, -1.2, 1.2, 3.0], "bonds_at_the_saddle": "C–H 1.54 Å", "log10_prefactor": 14.0}], "N(CH3)3*": [{"step": "N(CH3)3* → N(CH3)3(g)", "values": "as above"}, {"step": "N(CH3)3* → CH3N(CH2)CH3* + H*", "rev-vdW-DF2": [0.48, 1.29, 0.3, 2.4, 3.9], "r²SCAN+rVV10": [0.32, 1.23, 0.9, 2.9, 4.4], "optB88-vdW": [0.58, 1.41, -1.0, 1.4, 3.0], "RPBE": [0.74, 1.51, -2.1, 0.5, 2.3], "bonds_at_the_saddle": "C–H 1.55 Å", "log10_prefactor": 13.7}]}, "the_precursor_alone": {"about": "One dose and purge of the precursor on the clean face at 400 °C, in rev-vdW-DF2's simulation.", "gases_given_off_less_taken_up_per_nm2": {"H2(g)": 13, "Ni(tmeda)Cl2(g)": -8.5, "HCl(g)": 7.1, "tmeda(g)": 5.5, "C2H2(g)": 4.2, "AlCl3(g)": 3.2, "HCN(g)": 0.035}, "left_on_each_nm2": {"NCHCHN*": 2.8, "C2*": 1.8, "Ni*": 1.6, "Cl*": 0.36, "N*": 0.31}, "one_of_its_routes": "Ni(tmeda)Cl2(g) → Ni* + 5/6 tmeda(g) + 1/6 NCHCHN* + 1/6 C2H2(g) + 2 HCl(g) + 1/6 C2*", "steps": [{"step": "Ni(tmeda)Cl2(g) → Ni(tmeda)Cl2*", "values": "as above"}, {"step": "Ni(tmeda)Cl2* → Ni(tmeda)Cl* + Cl*", "values": "as above"}, {"step": "Ni(tmeda)Cl* → Ni(tmeda)* + Cl*", "times": "1/6", "values": "as above"}, {"step": "Ni(tmeda)Cl* → NiCl* + tmeda*", "times": "5/6", "rev-vdW-DF2": [0.26, 0.62, 7.2, 8.3, 9.1], "r²SCAN+rVV10": [0.41, 0.79, 5.4, 6.8, 7.8], "optB88-vdW": [0.24, 0.56, 7.8, 8.8, 9.5], "RPBE": [0.32, 0.53, 8.1, 9.1, 9.7], "bonds_at_the_saddle": "Ni–N 2.96 Å", "log10_prefactor": 13.7}, {"step": "Ni(tmeda)* → Ni(CH3N(CH2)CH2CH2N(CH3)CH3)* + H*", "times": "1/6", "rev-vdW-DF2": [0.43, 0.95, 4.7, 6.2, 7.2], "r²SCAN+rVV10": [0.37, 0.96, 4.6, 6.1, 7.1], "optB88-vdW": [0.46, 1.05, 3.6, 5.3, 6.5], "RPBE": [0.69, 1.02, 3.9, 5.5, 6.7], "bonds_at_the_saddle": "C–H 1.53 Å", "log10_prefactor": 14.5}, {"step": "Ni(CH3N(CH2)CH2CH2N(CH3)CH3)* → Ni* + CH3N(CH2)CH2CH2N(CH3)CH3*", "times": "1/6", "note": "Its top is the highest of several saddles.", "rev-vdW-DF2": [0.52, 0.85, 4.0, 5.5, 6.6], "r²SCAN+rVV10": [0.63, 0.94, 2.9, 4.6, 5.8], "optB88-vdW": [0.56, 0.89, 3.5, 5.1, 6.2], "RPBE": [0.77, 1.12, 1.1, 3.1, 4.5], "bonds_at_the_saddle": "Ni–N 2.62 Å", "log10_prefactor": 12.9}, {"step": "CH3N(CH2)CH2CH2N(CH3)CH3* → CH3N(CH)CH2CH2N(CH3)CH3* + H*", "times": "1/6", "rev-vdW-DF2": [0.18, 0.7, 7.1, 8.1, 8.8], "r²SCAN+rVV10": [0.08, 0.67, 7.3, 8.3, 9.0], "optB88-vdW": [0.22, 0.74, 6.6, 7.7, 8.5], "RPBE": [0.36, 0.88, 5.1, 6.5, 7.5], "bonds_at_the_saddle": "C–H 1.77 Å", "log10_prefactor": 14.2}, {"step": "tmeda* → tmeda(g)", "times": "5/6", "values": "as above"}, {"step": "CH3N(CH)CH2CH2N(CH3)CH3* → CH3N(C)CH2CH2N(CH3)CH3* + H*", "times": "1/6", "rev-vdW-DF2": [-0.06, 0.76, 6.9, 8.2, 9.1], "r²SCAN+rVV10": [-0.17, 0.72, 7.3, 8.5, 9.4], "optB88-vdW": [0.05, 0.88, 5.7, 7.1, 8.2], "RPBE": [-0.25, 0.54, 9.2, 10.1, 10.7], "bonds_at_the_saddle": "C–H 1.47 Å", "log10_prefactor": 14.8}, {"step": "CH3N(C)CH2CH2N(CH3)CH3* → CH3N(C)CH2CH2N(CH2)CH3* + H*", "times": "1/6", "rev-vdW-DF2": [0.54, 1.41, -0.8, 1.5, 3.2], "r²SCAN+rVV10": [0.4, 1.36, -0.3, 2.0, 3.6], "optB88-vdW": [0.65, 1.54, -2.1, 0.5, 2.3], "RPBE": [0.76, 1.69, -3.7, -0.9, 1.2], "bonds_at_the_saddle": "C–H 1.52 Å", "log10_prefactor": 14.0}, {"step": "CH3N(C)CH2CH2N(CH2)CH3* → CH3N(C)CH2CH2N(CH)CH3* + H*", "times": "1/6", "rev-vdW-DF2": [0.16, 0.75, 6.0, 7.2, 8.0], "r²SCAN+rVV10": [0.03, 0.71, 6.3, 7.5, 8.2], "optB88-vdW": [0.21, 0.79, 5.5, 6.8, 7.7], "RPBE": [0.31, 0.9, 4.3, 5.8, 6.8], "bonds_at_the_saddle": "C–H 1.75 Å", "log10_prefactor": 13.7}, {"step": "CH3N(C)CH2CH2N(CH)CH3* → CH3N(C)CH2CH2NCH3* + CH*", "times": "1/6", "rev-vdW-DF2": [-0.08, 0.72, 6.4, 7.6, 8.5], "r²SCAN+rVV10": [-0.14, 0.75, 6.1, 7.4, 8.3], "optB88-vdW": [-0.1, 0.72, 6.3, 7.6, 8.5], "RPBE": [-0.05, 0.63, 7.4, 8.4, 9.2], "bonds_at_the_saddle": "N–C 2.14 Å", "log10_prefactor": 13.9}, {"step": "CH3N(C)CH2CH2NCH3* → CH3N(C)CH2CH2NCH2* + H*", "times": "1/6", "rev-vdW-DF2": [0.03, 0.84, 5.0, 6.3, 7.3], "r²SCAN+rVV10": [-0.13, 0.76, 5.9, 7.1, 7.9], "optB88-vdW": [0.12, 0.95, 3.8, 5.4, 6.4], "RPBE": [0.17, 0.95, 3.8, 5.3, 6.4], "bonds_at_the_saddle": "C–H 1.57 Å", "log10_prefactor": 13.7}, {"step": "CH3N(C)CH2CH2NCH2* → CH3N(C)CH2CH2NCH* + H*", "times": "1/6", "rev-vdW-DF2": [-0.04, 0.53, 8.8, 9.6, 10.1], "r²SCAN+rVV10": [-0.16, 0.47, 9.3, 10.0, 10.5], "optB88-vdW": [0.04, 0.6, 8.0, 8.9, 9.5], "RPBE": [0.03, 0.63, 7.7, 8.7, 9.4], "bonds_at_the_saddle": "C–H 1.60 Å", "log10_prefactor": 14.2}, {"step": "CH3N(C)CH2CH2NCH* → CH3N(C)CH2CH2N* + CH*", "times": "1/6", "rev-vdW-DF2": [-0.28, 0.99, 3.1, 4.9, 6.1], "r²SCAN+rVV10": [-0.3, 1.0, 2.9, 4.7, 6.0], "optB88-vdW": [-0.37, 0.97, 3.2, 5.0, 6.2], "RPBE": [-0.26, 1.04, 2.5, 4.4, 5.7], "bonds_at_the_saddle": "N–C 1.88 Å", "log10_prefactor": 13.5}, {"step": "CH3N(C)CH2CH2N* → CH3NCH2CH2N* + C*", "times": "1/6", "rev-vdW-DF2": [0.14, 1.17, 0.7, 2.8, 4.3], "r²SCAN+rVV10": [0.02, 1.23, 0.0, 2.2, 3.8], "optB88-vdW": [0.05, 1.05, 1.9, 3.8, 5.1], "RPBE": [0.38, 1.3, -0.6, 1.7, 3.3], "bonds_at_the_saddle": "C–N 2.09 Å", "log10_prefactor": 13.1}, {"step": "CH3NCH2CH2N* → CH2NCH2CH2N* + H*", "times": "1/6", "rev-vdW-DF2": [0.28, 1.12, 3.0, 4.9, 6.2], "r²SCAN+rVV10": [0.18, 1.17, 2.5, 4.5, 5.8], "optB88-vdW": [0.32, 1.17, 2.5, 4.4, 5.8], "RPBE": [0.44, 1.12, 3.0, 4.8, 6.2], "bonds_at_the_saddle": "C–H 1.79 Å", "log10_prefactor": 14.7}, {"step": "CH2NCH2CH2N* → CHNCH2CH2N* + H*", "times": "1/6", "rev-vdW-DF2": [-0.02, 6.0, 7.3, 8.3], "r²SCAN+rVV10": [-0.14, 0.81, 6.1, 7.4, 8.3], "optB88-vdW": [0.05, 0.86, 5.6, 7.0, 8.0], "RPBE": [0.04, 6.0, 7.3, 8.2], "bonds_at_the_saddle": "C–H 1.44 Å", "log10_prefactor": 14.5}, {"step": "CHNCH2CH2N* → NCH2CH2N* + CH*", "times": "1/6", "rev-vdW-DF2": [-0.17, 1.04, 2.9, 4.8, 6.1], "r²SCAN+rVV10": [1.04, 2.9, 4.8, 6.1], "optB88-vdW": [-0.2, 1.08, 2.5, 4.4, 5.8], "RPBE": [-0.17, 1.1, 2.3, 4.3, 5.6], "bonds_at_the_saddle": "C–N 1.88 Å", "log10_prefactor": 13.9}, {"step": "NCH2CH2N* → NCH2CHN* + H*", "times": "1/6", "rev-vdW-DF2": [0.36, 0.92, 4.9, 6.3, 7.3], "r²SCAN+rVV10": [0.26, 0.89, 5.2, 6.6, 7.6], "optB88-vdW": [0.43, 0.98, 4.2, 5.7, 6.9], "RPBE": [0.51, 1.06, 3.4, 5.1, 6.3], "bonds_at_the_saddle": "C–H 1.63 Å", "log10_prefactor": 14.4}, {"step": "NCH2CHN* → NCHCHN* + H*", "times": "1/6", "rev-vdW-DF2": [-0.08, 0.92, 4.7, 6.2, 7.3], "r²SCAN+rVV10": [-0.12, 0.88, 5.1, 6.6, 7.6], "optB88-vdW": [-0.06, 1.01, 3.8, 5.5, 6.6], "RPBE": [-0.1, 1.02, 3.7, 5.4, 6.5], "bonds_at_the_saddle": "C–H 1.54 Å", "log10_prefactor": 14.3}, {"step": "NiCl* → Ni* + Cl*", "times": "5/6", "rev-vdW-DF2": [0.4, 0.44, 8.0, 8.8, 9.4], "r²SCAN+rVV10": [0.41, 0.49, 7.5, 8.4, 9.0], "optB88-vdW": [0.42, 0.44, 8.0, 8.8, 9.4], "RPBE": [0.51, 0.51, 7.4, 8.3, 9.0], "bonds_at_the_saddle": "Ni–Cl 3.06 Å", "log10_prefactor": 12.7}, {"step": "2 CH* → C2H2*", "times": "1/6", "rev-vdW-DF2": [-0.52, 0.97, 2.6, 4.4, 5.7], "r²SCAN+rVV10": [-0.52, 1.05, 1.7, 3.7, 5.1], "optB88-vdW": [-0.5, 0.96, 2.7, 4.5, 5.8], "RPBE": [-0.55, 0.98, 2.5, 4.3, 5.6], "bonds_at_the_saddle": "C–C 2.20 Å", "log10_prefactor": 13.0}, {"step": "C2H2* → C2H2(g)", "times": "1/6", "rev-vdW-DF2": [2.15, 2.15, -5.3, -1.4, 1.3], "r²SCAN+rVV10": [2.46, 2.46, -8.5, -4.1, -1.0], "optB88-vdW": [2.06, 2.06, -4.3, -0.6, 2.0], "RPBE": [1.46, 1.46, 2.0, 4.6, 6.5], "log10_prefactor": 17.5}, {"step": "CH* + C* → CHC*", "times": "1/6", "rev-vdW-DF2": [-0.31, 1.16, 0.8, 2.9, 4.4], "r²SCAN+rVV10": [-0.29, 1.27, -0.4, 2.0, 3.7], "optB88-vdW": [-0.31, 1.13, 1.1, 3.2, 4.7], "RPBE": [-0.33, 1.18, 0.6, 2.8, 4.3], "bonds_at_the_saddle": "C–C 2.28 Å", "log10_prefactor": 13.1}, {"step": "CHC* → C2* + H*", "times": "1/6", "rev-vdW-DF2": [0.31, 1.29, 0.7, 2.9, 4.4], "r²SCAN+rVV10": [1.29, 0.6, 2.8, 4.4], "optB88-vdW": [0.3, 1.3, 0.5, 2.7, 4.3], "RPBE": [0.36, 1.33, 0.2, 2.5, 4.1], "bonds_at_the_saddle": "C–H 1.44 Å", "log10_prefactor": 14.2}, {"step": "Cl* + H* → HCl*", "times": "2", "rev-vdW-DF2": [1.12, 1.27, 1.0, 3.3, 4.9], "r²SCAN+rVV10": [1.4, 1.53, -1.8, 1.0, 3.0], "optB88-vdW": [1.07, 1.26, 1.1, 3.4, 5.0], "RPBE": [0.75, 1.06, 3.2, 5.1, 6.5], "bonds_at_the_saddle": "Cl–H 1.49 Å", "log10_prefactor": 14.4}, {"step": "HCl* → HCl(g)", "times": "2", "rev-vdW-DF2": [11.6, 11.9, 12.1], "r²SCAN+rVV10": [0.24, 0.24, 11.6, 11.9, 12.1], "optB88-vdW": [0.27, 0.27, 11.2, 11.6, 11.9], "RPBE": [0.0, 0.0, 13.0, 13.1, 13.1], "log10_prefactor": 14.0}]}, "by_thermodynamics": {"about": "Each reactant's most favourable overall reaction by itself or with the film, whatever its rate, among the calculated solids and this network's gases, by rev-vdW-DF2's free energy at 300 °C.", "Ni(tmeda)Cl2": {"reaction": "49/6 NiAl(s) + Ni(tmeda)Cl2(g) → 11/6 Ni5Al3(s) + 2/3 AlCl3(s) + 2 AlN(s) + 2 C(s) + 4 CH4(g)", "electronic energy, and free energy at 200, 300 and 400 °C with each gas at 1 bar, in eV": {"rev-vdW-DF2": [-8.1, -10.18, -10.52, -10.87], "r²SCAN+rVV10": [-7.66, -9.73, -10.08, -10.42], "optB88-vdW": [-8.83, -10.91, -11.26, -11.6], "RPBE": [-7.1, -9.17, -9.52, -9.86]}, "agreement": "The functionals agree on the sign at 300 °C, where they differ by up to 1.74 eV, or 17% of its mean size."}, "AlH3(N(CH3)3)": {"reaction": "AlH3(N(CH3)3)(g) → AlN(s) + 3 CH4(g)", "electronic energy, and free energy at 200, 300 and 400 °C with each gas at 1 bar, in eV": {"rev-vdW-DF2": [-4.87, -5.97, -6.21, -6.44], "r²SCAN+rVV10": [-5.29, -6.39, -6.63, -6.86], "optB88-vdW": [-4.94, -6.04, -6.27, -6.5], "RPBE": [-4.98, -6.09, -6.32, -6.55]}, "agreement": "The functionals agree on the sign at 300 °C, where they differ by up to 0.42 eV, or 7% of its mean size."}}, "decomposition_in_the_gas": {"method": "Single points in Gaussian bases in our DFT code, on PBE0-D3(BJ) structures, for the single steps that a search with the learned potential OrbMol-v2 found likeliest. Saddles have transition-state theory's rates, and bonds that break without one a ceiling, from rejoining at every collision. The rates are for 10 Pa of the vapour in 100 Pa of N2, and are forward ones alone, so less is lost where the products rejoin. Surfaces, chains and routes of several steps aren't counted, and can be far faster. Against 5 measured rates of silanes' and aluminium alkyls' eliminations at high pressure, the rates were off by a mean factor of 18.1 in ωB97M-V, 19.8 in PBE0-D3(BJ) and 86.0 in r²SCAN-D4. As free-energy barriers, in ωB97M-V, 8 differences between them of over 0.2 eV (0.68 on average) were 29% off, and 100% had the right sign. So ωB97M-V missed our pass mark (tenfold, with differences under 50% off and 85% right in sign). No transition metal's rate was checked, nor the slowing at low pressure. These rates aren't in the simulation.", "Ni(tmeda)Cl2": {"fastest_at_400_°C": "Ni(tmeda)Cl2 → NiCl2 + tmeda", "doubts": ["Some of these results are doubtful; see the notes after them."], "log10 of a ceiling on the calculated channels' forward rate per second at 200, 300 and 400 °C": {"ωB97M-V": [-6.5, -2.2, 0.9], "PBE0-D3(BJ)": [-5.7, -1.5, 1.4], "r²SCAN-D4": [-5.7, -1.4, 1.5], "ωB97M(2)": [-7.6, -3.0, 0.1], "CCSD(T)": [-9.4, -4.5, -1.1]}, "notes_on_the_results": {"doubts": ["ωB97M-V's energy of Ni(tmeda)Cl2 → NiCl2 + tmeda is 26 kJ/mol below CCSD(T)'s 269 (both electronic), so the main value is unsure."]}}, "AlH3(N(CH3)3)": {"fastest_at_400_°C": "AlH3(N(CH3)3) → AlH3 + N(CH3)3", "log10 of a ceiling on the calculated channels' forward rate per second at 200, 300 and 400 °C": {"ωB97M-V": [2.3, 4.2, 5.3], "PBE0-D3(BJ)": [2.3, 4.2, 5.3], "r²SCAN-D4": [2.0, 4.1, 5.2], "ωB97M(2)": [2.2, 4.2, 5.3], "CCSD(T)": [2.1, 4.1, 5.3]}}}}, "simulated_growth": {"about": "Simulated every 25 °C. Growth is the metal's atoms a nm² in the last cycle, and counts from 0.15. It's unlimited, as in chemical vapour deposition, if it's over 30 or if a dose of the precursor by itself still deposits over a quarter as much after 200 to 1,900 s of it, on the shared steps, which lack any traps or routes that this cycle's add. That deposit may then still be changing, by tenfold or more. What one reactant deposits otherwise is named at about that share, and etching is a net loss of the metal. Such rates assume an endless supply of gas. Self-limited growth needn't be saturated, since the cycle may clear the residues that stop a reactant by itself. A window is where growth is self-limited, the metal's share of the deposit is within 9 at.% of the film's, the precursor doesn't go on depositing with its residues, and no foreign solid is named. One is named only if it's favoured at the end of every dose (in unlimited growth, of the precursor's), among the elements and the incomplete set of compounds, nearly all binary, that were calculated. The face also has to hold over one atom a nm² of each of its foreign elements, even if only in whole ligands, so a solid may be favoured within a window too. Of several, the one that gains most for each of its atoms is named, though another may be more stable. Where the cycles swing, and no solid passes that test in all of them, one that passes it in over half of them is named. All four functionals put every checked deposition from a halide, a carbonyl or RuO4 too far uphill, by about half of its enthalpy's mean size, so a lack of growth, or etching, may be false even where they agree.", "doubt": "The precursor's carbon has no sink in the model's main runs, so any that stays shuts the face, and limits the growth by assumption. A lack of deposition by the precursor alone, or a window's upper end, is therefore no sign that it's stable. In the other limit, if its carbon can also become graphite with no barrier, which may be too easy, the precursor alone first goes on depositing at 425 °C in rev-vdW-DF2. Only bare C atoms and chains become graphite, so any other fragments can jam the face, and delay that by over 100 K. In rev-vdW-DF2 the equations couldn't be integrated at some temperatures up to 400 °C, which count as giving no growth. AlCl3 leaves as fast as its vapour pressure in the model allows at 50 to 75 °C in optB88-vdW. That rate is an upper bound, and the pressure can be several powers of ten off, so any etching, onset or end of growth there is unsure. Each functional takes free Ni(tmeda)Cl2 at its own lowest spin, with 0 unpaired electrons in rev-vdW-DF2, but 2 in r²SCAN+rVV10 and 2 in RPBE. On the face they all began from rev-vdW-DF2's spin, so one that favours another may bind it too weakly, by up to several tenths of an eV. At 75 °C in rev-vdW-DF2; 50 and 100 °C in optB88-vdW the cycles don't settle, but swing, and their mean is given. Such swings need the model's uniform layer, and may not be real. In rev-vdW-DF2 at 375 to 400 °C a dose converts or removes nearly all of the main solid in the one layer within reach, so with a deeper reach it might go on.", "rev-vdW-DF2": {"outcomes": {"50 °C": "the cycles deposit an excess of the co-reactant's metal, with solid AlN favoured; the co-reactant by itself, from the clean face, goes on depositing its own metal", "75 °C": "the cycles deposit an excess of the co-reactant's metal, off the film's composition, with solid AlN favoured; the co-reactant by itself, from the clean face, goes on depositing its own metal", "100 to 125 °C": "the cycles deposit an excess of the co-reactant's metal, off the film's composition, with solid C favoured; the co-reactant by itself, from the clean face, goes on depositing its own metal", "150 to 175 °C": "the equations couldn't be integrated", "200 to 300 °C": "the cycles deposit an excess of the co-reactant's metal, with solid AlN favoured; the co-reactant by itself, from the clean face, goes on depositing its own metal", "325 to 350 °C": "the cycles deposit an excess of the co-reactant's metal, off the film's composition, with solid AlN favoured; the co-reactant by itself, from the clean face, goes on depositing its own metal", "375 °C": "the cycles deposit an excess of the co-reactant's metal, off the film's composition, with solid C favoured; a dose converts or removes nearly all of the main solid within reach, so the amounts may depend on that assumed depth; the co-reactant by itself, from the clean face, goes on depositing its own metal", "400 to 575 °C": "the cycles deposit an excess of the co-reactant's metal, off the film's composition; a dose converts or removes nearly all of the main solid within reach, so the amounts may depend on that assumed depth; the co-reactant by itself, from the clean face, goes on depositing its own metal", "600 to 650 °C": "the cycles deposit an excess of the co-reactant's metal, off the film's composition; the co-reactant by itself, from the clean face, goes on depositing its own metal"}, "°C": [100, 200, 250, 300, 350, 400], "Ni in a cycle": [2.7, 0, 0, 0.12, 1.6, 6.4], "Al in a cycle": [170000, 12000000, 12000000, 12000000, 11000000, 11000000], "Ni from the precursor alone, with no sink for its carbon": [0, 0.018, 0, 0.011, 0, 0], "Ni from the precursor alone, if its residues can form solids, and its carbon graphite, with no barrier": [0, 0.019, 0.007, 0.014, 0, 0.014], "atoms from AlH3(N(CH3)3) alone, in one dose after a long exposure of the clean face": [1400000, 13000000, 12000000, 12000000, 11000000, 11000000], "where_the_layer_swings_from_cycle_to_cycle_so_that_the_last_ones'_mean_is_given": "75 °C", "C left in broken ligands by its first dose": [0.74, 1.0, 2.8, 5.7, 6.2, 9.1]}, "r²SCAN+rVV10": {"outcomes": {"50 to 75 °C": "no growth of NiAl, with solid C favoured", "100 °C": "no growth of NiAl, with solid C favoured; the co-reactant by itself, from the clean face, goes on depositing its own metal", "125 to 175 °C": "the cycles deposit an excess of the co-reactant's metal, with solid C favoured; the co-reactant by itself, from the clean face, goes on depositing its own metal", "200 to 350 °C": "the cycles deposit an excess of the co-reactant's metal, with solid AlN favoured; the co-reactant by itself, from the clean face, goes on depositing its own metal", "375 to 450 °C": "the cycles deposit an excess of the co-reactant's metal, off the film's composition, with solid AlN favoured; the co-reactant by itself, from the clean face, goes on depositing its own metal", "475 to 650 °C": "the cycles deposit an excess of the co-reactant's metal, off the film's composition, with solid C favoured; the co-reactant by itself, from the clean face, goes on depositing its own metal"}, "°C": [100, 150, 200, 250, 300, 350, 400], "Ni in a cycle": [0, 0, 0.0089, 0.0072, 0.025, 0.12, 0.39], "Al in a cycle": [0.1, 10, 56, 3700, 86000, 660000, 3700000], "Ni from the precursor alone, with no sink for its carbon": [0, 0, 0.0087, 0, 0, 0, 0], "Ni from the precursor alone, if its residues can form solids, and its carbon graphite, with no barrier": [0, 0, 0.013, 0, 0, 0.0097, 0.019], "atoms from AlH3(N(CH3)3) alone, in one dose after a long exposure of the clean face": [0.6, 18, 510, 8900, 95000, 690000, 11000000], "still_changing_in_the_last_cycle": "75 to 100 and 200 to 225 °C", "earlier_cycles_that_did_grow_where_the_last_doesn't,_if_ten_or_more": {"50 °C": 16, "75 °C": 85}, "C left in broken ligands by its first dose": [1.5, 3.6, 5.0, 5.9, 10, 11, 11], "at_100_°C_where_the_cycles_give_no_growth": {"left_on_each_nm2": {"Al*": 13, "Al(N(CH3)3)*": 3.3, "CH3N(C)CH2CH2N(CH3)CH3*": 1.5, "CH3N(C)CH2CH2N*": 0.56}, "most_limiting_step": "The face is still slowly filling with N, of which the doses remove less than they bring."}}, "optB88-vdW": {"outcomes": {"50 °C": "the cycles deposit an excess of the co-reactant's metal; the co-reactant by itself, from the clean face, goes on depositing its own metal", "75 to 125 °C": "the cycles deposit an excess of the co-reactant's metal, off the film's composition, with solid C favoured; a dose converts or removes nearly all of the main solid within reach, so the amounts may depend on that assumed depth; the co-reactant by itself, from the clean face, goes on depositing its own metal", "150 °C": "the cycles deposit an excess of the co-reactant's metal, off the film's composition, with solid AlN favoured; a dose converts or removes nearly all of the main solid within reach, so the amounts may depend on that assumed depth; the co-reactant by itself, from the clean face, goes on depositing its own metal", "175 °C": "the cycles deposit an excess of the co-reactant's metal, off the film's composition, with solid C favoured; a dose converts or removes nearly all of the main solid within reach, so the amounts may depend on that assumed depth; the co-reactant by itself, from the clean face, goes on depositing its own metal", "200 °C": "the cycles deposit an excess of the co-reactant's metal, off the film's composition, with solid AlN favoured; a dose converts or removes nearly all of the main solid within reach, so the amounts may depend on that assumed depth; the co-reactant by itself, from the clean face, goes on depositing its own metal", "225 to 275 °C": "the cycles deposit an excess of the co-reactant's metal, with solid AlN favoured; the co-reactant by itself, from the clean face, goes on depositing its own metal", "300 to 325 °C": "the cycles deposit an excess of the co-reactant's metal, off the film's composition, with solid AlN favoured; the co-reactant by itself, from the clean face, goes on depositing its own metal", "350 to 375 °C": "the cycles deposit an excess of the co-reactant's metal, off the film's composition, with solid AlN favoured; a dose converts or removes nearly all of the main solid within reach, so the amounts may depend on that assumed depth; the co-reactant by itself, from the clean face, goes on depositing its own metal", "400 to 650 °C": "the cycles deposit an excess of the co-reactant's metal, off the film's composition; a dose converts or removes nearly all of the main solid within reach, so the amounts may depend on that assumed depth; the co-reactant by itself, from the clean face, goes on depositing its own metal"}, "°C": [100, 150, 200, 250, 300, 350, 400], "Ni in a cycle": [12, 23, 26, 0.019, 0.42, 8.4, 17], "Al in a cycle": [24000, 22000, 12000000, 12000000, 12000000, 11000000, 11000000], "Ni from the precursor alone, with no sink for its carbon": [0, 0.0064, 0, 0, 0.0067, 0, 0], "Ni from the precursor alone, if its residues can form solids, and its carbon graphite, with no barrier": [0, 0.0064, 0, 0, 0.0069, 0, 0], "atoms from AlH3(N(CH3)3) alone, in one dose after a long exposure of the clean face": [1000000, 8300000, 13000000, 12000000, 12000000, 11000000, 11000000], "still_changing_in_the_last_cycle": "125 to 150 and 225 °C", "where_the_layer_swings_from_cycle_to_cycle_so_that_the_last_ones'_mean_is_given": "50 to 100 °C", "C left in broken ligands by its first dose": [0.014, 0.027, 0.08, 0.88, 0.66, 0.8, 1.8]}, "RPBE": {"outcomes": {"50 to 475 °C": "the cycles deposit an excess of the co-reactant's metal; the co-reactant by itself, from the clean face, goes on depositing its own metal", "500 to 650 °C": "the cycles deposit an excess of the co-reactant's metal, off the film's composition; the co-reactant by itself, from the clean face, goes on depositing its own metal"}, "°C": [100, 150, 200, 250, 300, 350, 400], "Ni in a cycle": [0, 0, 0.0051, 0.012, 0.024, 0.043, 0.072], "Al in a cycle": [460000, 3700000, 12000000, 12000000, 12000000, 11000000, 11000000], "Ni from the precursor alone, with no sink for its carbon": [0, 0, 0, 0.011, 0.014, 0.011, 0.011], "Ni from the precursor alone, if its residues can form solids, and its carbon graphite, with no barrier": [0, 0, 0, 0.011, 0.018, 0.0097, 0.0099], "atoms from AlH3(N(CH3)3) alone, in one dose after a long exposure of the clean face": [460000, 3700000, 12000000, 12000000, 12000000, 11000000, 11000000], "C left in broken ligands by its first dose": [0, 0, 0, 0, 0.037, 0.1]}, "rev-vdW-DF2, if every adsorbate crowds every other": {"50 to 300 °C": "the cycles deposit an excess of the co-reactant's metal; the co-reactant by itself, from the clean face, goes on depositing its own metal", "325 to 425 °C": "the cycles deposit an excess of the co-reactant's metal, with solid AlN favoured; the co-reactant by itself, from the clean face, goes on depositing its own metal", "450 °C": "no growth of NiAl, with solid AlN favoured; the co-reactant by itself, from the clean face, goes on depositing its own metal", "475 to 500 °C": "the cycles deposit an excess of the co-reactant's metal, with solid AlN favoured; the co-reactant by itself, from the clean face, goes on depositing its own metal", "525 to 600 °C": "the cycles deposit an excess of the co-reactant's metal; the co-reactant by itself, from the clean face, goes on depositing its own metal", "625 to 650 °C": "the cycles deposit an excess of the co-reactant's metal; the co-reactant by itself, from the clean face, goes on depositing its own metal; the precursor by itself deposits more if its residues can form Ni3C (which is unstable to its elements at 300 °C, and so stands for an impure film)"}, "rev-vdW-DF2, if a metal atom can join or leave the film with one halogen, as at a kink": {"50 °C": "the cycles deposit an excess of the co-reactant's metal, with solid AlN favoured; the co-reactant by itself, from the clean face, goes on depositing its own metal", "75 °C": "the cycles deposit an excess of the co-reactant's metal, off the film's composition, with solid AlN favoured; the co-reactant by itself, from the clean face, goes on depositing its own metal", "100 to 125 °C": "the cycles deposit an excess of the co-reactant's metal, off the film's composition, with solid C favoured; the co-reactant by itself, from the clean face, goes on depositing its own metal", "150 to 175 °C": "the equations couldn't be integrated", "200 to 300 °C": "the cycles deposit an excess of the co-reactant's metal, with solid AlN favoured; the co-reactant by itself, from the clean face, goes on depositing its own metal", "325 to 350 °C": "the cycles deposit an excess of the co-reactant's metal, off the film's composition, with solid AlN favoured; the co-reactant by itself, from the clean face, goes on depositing its own metal", "375 °C": "the cycles deposit an excess of the co-reactant's metal, off the film's composition, with solid C favoured; a dose converts or removes nearly all of the main solid within reach, so the amounts may depend on that assumed depth; the co-reactant by itself, from the clean face, goes on depositing its own metal", "400 to 575 °C": "the cycles deposit an excess of the co-reactant's metal, off the film's composition; a dose converts or removes nearly all of the main solid within reach, so the amounts may depend on that assumed depth; the co-reactant by itself, from the clean face, goes on depositing its own metal", "600 to 650 °C": "the cycles deposit an excess of the co-reactant's metal, off the film's composition; the co-reactant by itself, from the clean face, goes on depositing its own metal"}}, "one_simulated_cycle": {"about": "The mean of the last 27 of the 100 cycles, which swing, of rev-vdW-DF2's simulation at 75 °C, on each nm². Only the largest amounts are given.", "doses": [{"dose": "Ni(tmeda)Cl2", "gases_given_off_less_taken_up": {"Ni(tmeda)Cl2(g)": -1.4, "AlCl3(g)": 0.92, "tmeda(g)": 0.15, "AlHCl2(g)": 0.051, "H2(g)": 0.011, "CH3NCH2(g)": 0.0065}, "left_after_its_purge": {"Al*": 13, "AlCl*": 8.1, "Ni(tmeda)*": 1.9, "CH3N*": 0.094, "CH3N(C)CH2CH2N(CH3)CH3*": 0.09, "Ni(CH3N(CH3)CH2CHN(CH3)CH3)*": 0.059}, "change_in_solids": {"Al(s)": -1.3, "NiAl3(s)": 0.1}}, {"dose": "AlH3(N(CH3)3)", "gases_given_off_less_taken_up": {"H2(g)": 17000, "AlH3(N(CH3)3)(g)": -11000, "N(CH3)3(g)": 11000, "tmeda(g)": 1.3}, "left_after_its_purge": {"Al*": 13, "AlCl*": 8.1, "Ni(tmeda)*": 0.63, "CH3N*": 0.11, "Ni(CH3N(CH3)CH2CHN(CH3)CH3)*": 0.088, "CH3N(C)CH2CH2N(CH3)CH3*": 0.072}, "change_in_solids": {"Al(s)": 11000, "NiAl3(s)": 1.3}}]}, "simulated_window_up_to_400_°C": {"rev-vdW-DF2": "none", "r²SCAN+rVV10": "none", "optB88-vdW": "none", "RPBE": "none", "agreement": "No functional has one.", "rev-vdW-DF2, if every adsorbate crowds every other": "none", "rev-vdW-DF2, if the steps whose tops weren't found have no barrier": "none", "rev-vdW-DF2, if a metal atom can join or leave the film with one halogen, as at a kink": "none"}}